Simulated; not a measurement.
{"formula": "Ba2MnO3", "space_group": "C2/c", "property": "electric field gradients and quadrupole couplings", "method": {"name": "r²SCAN+U (U = 1.7 eV on Mn)", "program": "dft", "known_error": "In our tests on 74 crystals, none a known magnet or with a U, 83 quadrupole couplings lay typically 10% from the measured ones, but small ones can be far off, and in four salts with nearly degenerate d orbitals Fe's Mössbauer splittings were mostly 1.6 to 3 times too large."}, "notes": ["The gradients are for atoms at rest. Vzz is the tensor's principal value of largest size. A coupling is the size of eQVzz/h, for the isotope's tabulated quadrupole moment Q (Stone, IAEA, INDC(NDS)-0833, 2021). A site's number counts its element's sites in the structure's order.", "The gradients are those of the magnetic state, whose order, uneven filling of the orbitals or slight distortion can give a site a gradient or an asymmetry that the structure's symmetry forbids. Where it makes a site's atoms differ, the largest is given. An NQR line leaves out the hyperfine field of that order, which would split it.", "The remaining notes are on the crystal's structure and ground state.", "A measured crystal that otherwise matches it is reported with a distortion to a lower symmetry, which the calculated one lacks.", "In our tests on oxides of divalent Mn or Ni, the gap in r²SCAN with a U was mostly too narrow, by up to 1.8 eV.", "r²SCAN+U can choose the wrong magnetic order, or give one to a crystal that really has none."], "caution": "Some of these results are doubtful; see the notes after them.", "structure": {"cell": {"a": 5.825, "b": 11.6, "c": 12.696, "beta": 93.76}, "sites": [["Ba", "8f", 0.2292, 0.2056, 0.3498], ["Ba", "8f", 0.2353, 0.1052, 0.9262], ["Mn", "8f", 0.2156, 0.4967, 0.8323], ["O", "4e", 0, 0.005, 0.25], ["O", "4e", 0, 0.3929, 0.25], ["O", "8f", 0.1842, 0.3268, 0.8683], ["O", "8f", 0.2276, 0.0979, 0.5357]], "relaxed_in": "r²SCAN+U (U = 1.7 eV on Mn)", "starting_structure": "a measured one from the Crystallography Open Database"}, "values": {"sites": {"Ba1": {"Vzz_1e21_V_per_m2": -7.03, "asymmetry": 0.68, "isotope": "137Ba", "quadrupole_coupling_size_MHz": 40.1, "highest_NQR_line_MHz": 21.5}, "Ba2": {"Vzz_1e21_V_per_m2": -11.0, "asymmetry": 0.35, "isotope": "137Ba", "quadrupole_coupling_size_MHz": 62.9, "highest_NQR_line_MHz": 32.1}, "Mn": {"Vzz_1e21_V_per_m2": -4.06, "asymmetry": 0.75, "isotope": "55Mn", "quadrupole_coupling_size_MHz": 32.4, "highest_NQR_line_MHz": 8.93}, "O1": {"Vzz_1e21_V_per_m2": 2.73, "asymmetry": 0.08, "isotope": "17O", "quadrupole_coupling_size_MHz": 1.69, "highest_NQR_line_MHz": 0.507}, "O2": {"Vzz_1e21_V_per_m2": -3.02, "asymmetry": 0.62, "isotope": "17O", "quadrupole_coupling_size_MHz": 1.87, "highest_NQR_line_MHz": 0.528}, "O3": {"Vzz_1e21_V_per_m2": 2.66, "asymmetry": 0.23, "isotope": "17O", "quadrupole_coupling_size_MHz": 1.64, "highest_NQR_line_MHz": 0.488}, "O4": {"Vzz_1e21_V_per_m2": -2.14, "asymmetry": 0.83, "isotope": "17O", "quadrupole_coupling_size_MHz": 1.33, "highest_NQR_line_MHz": 0.361}}}, "ground_state": {"method": "r²SCAN+U", "program": "dft", "energy_above_hull_meV_per_atom": 0, "magnetic_order": "antiferromagnetic"}, "notes_on_the_results": {"notes": ["By Löwdin's projections, Mn's d orbitals hold 5.28 electrons, and dxy + dx²−y² − (dxz + dyz)/2 − dz² is −0.02, with z along the axis of Vzz. These counts move charge from anions to cations, so they compare only between sites with like neighbours, and to about 0.03 electron. A positive imbalance makes Vzz more positive, but uneven p orbitals, which aren't counted, often outweigh it.", "Where the asymmetry is near 1, Vzz's sign and axis say little.", "The remaining notes are on the crystal's structure and ground state.", "The crystal's relaxation began in space group Cc with 24 atoms in the primitive cell, and ended within 0.03 Å of the higher symmetry of space group C2/c."]}, "run_times": {"this_property": ["r²SCAN+U single point with electric field gradients (24 atoms, 120 k-points, spin-polarised): 57 s on 16 vCPUs (AMD EPYC).", "r²SCAN+U single point (24 atoms, 120 k-points, spin-polarised): 73 s on 16 vCPUs (AMD EPYC).", "Together these used 35 vCPU-minutes."]}}